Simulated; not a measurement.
{"formula": "MgGaF6", "space_group": "Fm-3m", "property": "plasma frequency and Fermi velocity", "method": {"name": "r²SCAN", "program": "The DFT code and BoltzTraP2 26.3.1", "known_error": "In our tests on 28 metals, its plasma frequencies missed the measured ones by 13% in the median and were mostly too high, most of all in the magnets Fe and FeSn, at 1.7 and 2.6 times the measured."}, "notes": ["BoltzTraP2 interpolated the bands from 165 irreducible k-points. The sums over the Fermi surface are at 300 K, without spin–orbit coupling. The plasma frequency is Drude's, unscreened. All electrons are taken to have one mean free path λ, which isn't calculated. Correlations that make electrons heavier are left out.", "These are the figures of the magnetic order that is given, and can change much with that order.", "The remaining notes are on the crystal's structure and ground state.", "r²SCAN can give a metal moments that are too large, or that the real one lacks, and can choose the wrong order."], "caution": "The crystal's structure or ground state is in some doubt; see the notes after the results.", "structure": {"cell": {"a": 7.678}, "sites": [["Mg", "4a", 0, 0, 0], ["Ga", "4b", 0.5, 0.5, 0.5], ["F", "24e", 0.2556, 0, 0]], "relaxed_in": "r²SCAN", "starting_structure": "a calculated one from the Alexandria database"}, "values": {"plasma_frequency_eV": 1.52, "rms_fermi_velocity_1e5_m_per_s": 1.37, "resistivity_times_mean_free_path_1e-16_ohm_m2": 30.2, "spin_polarisation_of_current_percent": -100}, "ground_state": {"method": "r²SCAN", "program": "dft", "energy_above_hull_meV_per_atom": 138, "magnetic_order": "ferromagnetic"}, "notes_on_the_results": {"notes": ["The mean plasma frequency is 0.00 eV for the majority spin and 1.52 eV for the minority spin, which add in squares. In these sums the two spins have 0.00 and 0.66 states per eV and atom. With one relaxation time, the current's spin polarisation is 100%, in favour of the minority spin.", "The remaining notes are on the crystal's structure and ground state.", "The crystal's carriers and moments are those of holes in its anions' p bands. A functional without exact exchange spreads such holes too far, and so can a hybrid on the same symmetric structure. A real crystal would probably trap them, on single anions or in bonds between two, and not be a magnetic metal."]}, "run_times": {"this_property": ["r²SCAN single point with band energies, 2 runs (8 atoms, 9×9×9 k-mesh, spin-polarised): 13 s (bands at 35 k-points) and 18 s (bands at 72 k-points) on 4 vCPUs (AMD EPYC).", "r²SCAN single point with band energies, 3 runs (8 atoms, 9×9×9 k-mesh, spin-polarised): from 7 s (bands at 165 k-points) to 10 s (bands at 320 k-points) on 16 vCPUs (AMD EPYC), summing to 27 s.", "BoltzTraP2, band interpolation and Boltzmann transport, 3 runs (8 atoms, 12 bands): from 6 s (35 irreducible k-points) to 6 s (165 irreducible k-points) on 4 vCPUs (AMD EPYC), summing to 18 s.", "Together these used 10 vCPU-minutes."]}}